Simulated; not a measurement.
{"formula": "TaMn3", "space_group": "P3m1", "property": "plasma frequency and Fermi velocity", "method": {"name": "r²SCAN", "program": "The DFT code and BoltzTraP2 26.3.1", "known_error": "In our tests on 28 metals, its plasma frequencies missed the measured ones by 13% in the median and were mostly too high, most of all in the magnets Fe and FeSn, at 1.7 and 2.6 times the measured."}, "notes": ["BoltzTraP2 interpolated the bands from 1264 irreducible k-points. The sums over the Fermi surface are at 300 K, without spin–orbit coupling, averaged over magnetic domains. The plasma frequency is Drude's, unscreened. All electrons are taken to have one mean free path λ, which isn't calculated. Correlations that make electrons heavier are left out.", "These are the figures of the magnetic order that is given, and can change much with that order.", "The remaining notes are on the crystal's structure and ground state.", "r²SCAN can give a metal moments that are too large, or that the real one lacks, and can choose the wrong order.", "r²SCAN's large moments on Mn made several metals' volumes over 5% too large in our tests."], "caution": "The crystal's structure or ground state is in some doubt; see the notes after the results.", "structure": {"cell": {"a": 4.95, "c": 7.933}, "sites": [["Ta", "1a", 0, 0, 0], ["Ta", "1a", 0, 0, 0.3623], ["Ta", "1b", "1/3", "2/3", 0.5069], ["Mn", "1b", "1/3", "2/3", 0.8663], ["Mn", "1c", "2/3", "1/3", 0.4319], ["Mn", "1c", "2/3", "1/3", 0.9317], ["Mn", "3d", 0.4948, 0.5052, 0.1815], ["Mn", "3d", 0.839, 0.161, 0.6842]], "relaxed_in": "r²SCAN", "starting_structure": "a calculated one, made by putting other elements into a structure from the Materials Project or the Crystallography Open Database and relaxing it with the learned potential PET-OMat"}, "values": {"plasma_frequency_eV": 1.27, "rms_fermi_velocity_1e5_m_per_s": 1.24, "resistivity_times_mean_free_path_1e-16_ohm_m2": 42.1, "lowest_plasma_frequency_eV": 1.15, "highest_plasma_frequency_eV": 1.49, "resistivity_times_mean_free_path_along_best_axis_1e-16_ohm_m2": 32.7, "resistivity_times_mean_free_path_along_worst_axis_1e-16_ohm_m2": 49.2}, "ground_state": {"method": "r²SCAN", "program": "dft", "energy_above_hull_meV_per_atom": 27, "magnetic_order": "antiferromagnetic"}, "notes_on_the_results": {"notes": ["The plasma frequency is 1.15 eV in the ab plane and 1.49 along c, with a root mean square of 1.27. On their own k-mesh, these sums have 0.56 states per eV and atom at the Fermi level.", "The resistivity times λ is 49.2 × 10⁻¹⁶ Ω m² in the ab plane and 32.7 along c, with a harmonic mean of 42.1.", "The remaining notes are on the crystal's structure and ground state.", "In its magnetic order, a distortion strains the crystal by up to 1.5% and shifts atoms by up to 0.09 Å, which is averaged out in the structure that is given."]}, "run_times": {"this_property": ["r²SCAN single point with band energies, 15 runs (24 atoms, 280 k-points, spin-polarised): from 94 s (bands at 70 k-points) to 3.4 min (bands at 252 k-points) on 16 vCPUs (AMD EPYC), summing to 44 min.", "BoltzTraP2, band interpolation and Boltzmann transport, 4 runs (24 atoms): from 5 s (26 bands, 462 irreducible k-points) to 10 s (26 bands, 1,264 irreducible k-points) on 4 vCPUs (AMD EPYC), summing to 28 s.", "Together these used 12 vCPU-hours."]}}